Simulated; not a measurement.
{"formula": "KBiVBr6", "space_group": "P-31c", "property": "magnetic ground state among collinear orders", "method": {"name": "r²SCAN+U+rVV10 (U = 1 eV on V)", "program": "dft", "known_error": "On oxides and halides with a U in our tests, it told rightly whether a magnet has a net moment or is an antiferromagnet in 158 of 184, missed measured ordered moments by 0.3 μB on average, and gave an order to 10 of 11 that really have none. Its competing phases and elements may have used any of our builds. Put on one zero, their energies agreed within 0.13 meV per atom in nine of ten, but about one magnetic run in fifty ended in another state."}, "notes": ["The moments are spins alone, and a site's is that within a sphere whose radius is about 0.4 of its atom's shortest bond.", "The values with spin–orbit coupling rest on a further run, with no atom moved and the spins started along c. All the others leave it out.", "In our tests on five chlorides and bromides, the gap in r²SCAN with a U was up to 1.5 eV too narrow.", "With spin–orbit coupling a gap in r²SCAN+U+rVV10 is usually too narrow, so it needn't be nearer the real one than the gap without."], "caution": "Some of these results are doubtful; see the notes after them.", "values": {"magnetic_order": "ferromagnetic", "kind_of_order_is_decided_in_this_method": false, "net_moment_μB_per_formula_unit": 3.0, "magnetisation_T": 0.12, "site_moments_μB": {"V": 2.59}, "with_spin_orbit": {"sizes_of_spin_moments_μB": {"V": 2.59}, "net_spin_moment_μB_per_formula_unit": 2.99}, "without_it_on_the_same_k_points": {"sizes_of_spin_moments_μB": {"V": 2.59}, "net_spin_moment_μB_per_formula_unit": 3.0}, "list_of_orders": [{"order": "spins opposed in 2/3 of the V–V pairs at 7.13 Å and 1/3 at 8.02 Å", "energy_meV_per_magnetic_atom": -0.2}, {"order": "spins opposed in 2/3 of the V–V pairs at 7.13 Å and half at 8.02 Å", "energy_meV_per_magnetic_atom": -0.1}, {"order": "spins opposed in 2/3 of the V–V pairs at 7.13 Å and 2/3 at 8.02 Å", "energy_meV_per_magnetic_atom": -0.1}, {"order": "parallel spins", "energy_meV_per_magnetic_atom": 0}]}, "structure": {"cell": {"a": 7.128, "c": 13.775}, "sites": [["K", "2b", 0, 0, 0], ["Bi", "2c", "1/3", "2/3", 0.25], ["V", "2d", "2/3", "1/3", 0.25], ["Br", "12i", 0.0225, 0.3783, 0.6353]], "relaxed_in": "r²SCAN+U+rVV10 (U = 1 eV on V)", "starting_structure": "a calculated one from the Alexandria database"}, "ground_state": {"method": "r²SCAN+U+rVV10", "program": "dft", "energy_above_hull_meV_per_atom": 30}, "notes_on_the_results": {"notes": ["By their coarse meshes of k-points, the list's energies can be several meV off.", "The magnetic order is undecided, since the lowest states are too close to rank with confidence. One of them has opposed spins and no net moment, and the values are for another. The spins lie 7.1 Å or more apart and hardly couple, so they would be paramagnetic at all but the lowest temperatures.", "No state is clearly lower than this one, of those found from seven collinear starts. The list's distances and energies, per V, are from rougher runs with fewer k-points, on the structure relaxed from parallel spins. With the full k-points, and relaxed only where that promised a gain, the best other state lies 0.1 meV per V lower. That is so slight that parallel spins are shown by convention. The gap depends on the order: in r²SCAN+U+rVV10 and on the same k-points, another state, with opposed spins and no net moment, has a gap that is 0.12 eV wider. The list leaves out further states, from +0.1 up."]}}